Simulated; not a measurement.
{"property": "adsorption energy", "adsorbate": "WF6", "adsorbate_name": "tungsten hexafluoride", "adsorbate_formula": "F6W", "surface": "Ir(111), with a quarter layer of O in fcc hollows (2×2)", "series": ["Adsorption of compounds of W on Ir(111), with a quarter layer of O in fcc hollows (2×2), changing the ligands", "Adsorption of the compounds MF6 on Ir(111), with a quarter layer of O in fcc hollows (2×2), changing the central atom M", "Adsorption of WF6 on metals with adsorbed O, changing the metal, with its usual cover of O"], "definition": "The energy of the slab with one adsorbate, less those of the relaxed clean slab and the free adsorbate, so that a negative one means binding. It has no zero-point, thermal or spin–orbit term.", "method": "Plane-wave PAW DFT, with a dipole correction and Gaussian smearing of 0.2 eV, extrapolated to none. r²SCAN+rVV10 relaxed the slabs at a cutoff of 570 eV with a shifted 2×2 mesh, and their energies are single points with a shifted 3×3 mesh. rev-vdW-DF2 and vdW-DF2 each relaxed the lowest structure and its references again, with no search of its own (so a looser form may be lower in it) and with the slab scaled to its own lattice, at 510 eV (570 for vdW-DF2). The free adsorbate is in a box, at Γ with 0.01 eV of smearing. The DFT code's cutoffs are the middle of a smooth edge, and its single points have its search for lower electronic states. The slab's runs have no spin, and that with the adsorbate was tested for a magnetic state.", "slab": "The slab was cut from the bulk crystal, with 4 atomic layers. The lowest 2 are held at the bulk's places. Its cell has 64 Ir and 4 O, and one adsorbate on one side, which is 0.98 per nm².", "search": "The learned potential PET-MAD with D3 and another learned potential proposed poses from 240 starts and 48 further moves. DFT took a few steps in 9 trials, and went on to relax 3. The search was for the whole molecule, and didn't look for its reactions, whose products may lie much lower. Starts were put in contact, so a barrier may lie between the gas and a structure here.", "known_errors": "This sort of face wasn't checked against measurements. On others r²SCAN+rVV10 mostly bound small adsorbates too strongly, with mean errors of 23% for atoms, radicals and CO on bare metals, 31% for other molecules there and 41% on bare conducting compounds. Against the RPA on its own structures, on Cu, Ru, Mo and TiN, r²SCAN+rVV10 bound molecules more strongly by 0.42 eV on average (44%, in 38 cases), and atoms and radicals by 0.45 eV (12%, in 17). rev-vdW-DF2 did so by 21% and 13%. In 70 random cases, two searches that were at least as thorough as this one differed by over 0.05 eV in five (by up to 1.2 eV, or about 50%), and in a sixth only one of them found a minimum with the molecule whole. So a lower structure is missed in a few per cent or more. In 25 cases, 1.3 to 2 times the area moved the energy by 0.02 eV on average (1%), and 0.19 at most. On ten metallic faces two more held layers moved CO's and O's energies by 0.06 eV on average (2%), and by 0.13 at most. ", "doubts": ["Some of these results are doubtful; see the notes after them."], "adsorption_energy_eV": {"r²SCAN+rVV10": -0.98, "rev-vdW-DF2": -0.53, "vdW-DF2": -0.35}, "agreement": "The 3 functionals agree on the sign. They span 0.63 eV, or 64% of r²SCAN+rVV10's value.", "in_r²SCAN+rVV10": {"geometry": {"about": "A bond here is a distance within 0.4 Å of the sum of two covalent radii, or 0.3 Å with H.", "binding": "Its W is bonded to 1 O of the surface; 2 of its F are each bonded to 1 Ir of the surface. Within the slab 2 Ir–O bonds opened.", "bonds_to_the_surface": {"adsorbate W (which had bonds to 6 F) to surface O (which had bonds to 3 Ir)": {"ang": [1.79], "bond_index_ICOBI": [1.26]}, "adsorbate F (which had bonds to 1 W) to surface Ir": {"ang": [2.04], "bond_index_ICOBI": [0.29]}, "adsorbate F (which had bonds to 1 W) to surface Ir (which had 1 O among its neighbours)": {"ang": [2.06], "bond_index_ICOBI": [0.27]}}, "height_of_its_lowest_F_over_the_outermost_O_ang": 0.58, "its_most_changed_bonds_free_and_adsorbed_ang": {"W–F": [[1.838, 2.199], [1.838, 2.178], [1.838, 1.863], [1.838, 1.86]]}, "largest_move_in_the_slab_but_for_H_ang": {"O": 1.7}, "shortest_distance_to_its_periodic_images_ang": 7.26}, "parts_of_the_energy_eV": {"straining_the_slab": 2.03, "straining_the_adsorbate": 5.19, "joining_the_two_in_those_shapes": -8.2}, "rVV10's_term_within_the_whole_eV": -0.48, "bader_charges_e": {"net_on_the_adsorbate's_atoms": -0.31, "at_its_closest_bonds_before_and_after": {"adsorbate W (which had bonds to 6 F)": [3.51, 3.35], "surface O (which had bonds to 3 Ir)": [-0.83, -0.96], "surface Ir": [-0.06, 0.25], "adsorbate F (which had bonds to 1 W)": [-0.58, -0.65]}}, "dipole_of_the_free_adsorbate_debye": 0.0, "work_function_clean_and_covered_eV": [5.76, 7.06], "d_band_centre_of_the_clean_site_from_the_fermi_level_eV": {"Ir": -2.27}, "other_relaxed_structures": [{"binding": "Its W is bonded to 1 O of the surface; 2 of its F are each bonded to 1 Ir of the surface. Within the slab 2 Ir–O bonds opened.", "closest_bonds": ["adsorbate W (which had bonds to 6 F) to surface O (which had bonds to 3 Ir), 1.79 Å", "adsorbate F (which had bonds to 1 W) to surface Ir (which had 1 O among its neighbours), 2.06 Å"], "energy_from_the_same_zero_eV": -0.81}, {"binding": "Its F is near enough to the surface's Ir for a long or partial bond.", "closest_bonds": ["adsorbate F (which had bonds to 1 W) to surface Ir, 2.52 Å"], "energy_from_the_same_zero_eV": -0.49}], "structure": {"about": "In Å, from the slab's nearest atom, with z along the outward normal.", "cell_ang": [[10.844, 0.0, 0.0], [-5.422, 9.391, 0.0], [0.0, 0.0, 29.0]], "adsorbate": ["W 0.94 0.55 1.42", "F -0.07 2.04 1.89", "F 2.57 0.10 0.04", "F 2.39 1.40 2.20", "F 1.35 2.21 0.03", "F 1.73 -1.07 1.90", "F -0.22 -0.12 2.68"], "nearest_atoms_of_the_slab": ["O 0.00 0.00 0.00", "Ir 1.29 2.31 -2.00", "Ir 2.67 -0.04 -2.00", "O 3.98 3.89 -0.74", "O -1.41 3.89 -0.74", "Ir 4.04 2.28 -1.98", "Ir -0.08 -0.05 -1.99", "Ir 5.33 -0.01 -1.96", "Ir 2.59 4.71 -1.95", "Ir -1.46 2.28 -1.98", "Ir -0.02 4.71 -1.96", "Ir 3.97 -2.37 -2.03", "Ir 1.29 -2.43 -2.05"]}}, "as_the_other_functionals_relaxed_it": {"rev-vdW-DF2": {"lattice_longer_by_percent": 0.6, "bond_from_its_W_to_O_ang": 1.8}, "vdW-DF2": {"lattice_longer_by_percent": 4.0, "bond_from_its_W_to_O_ang": 1.82}}, "orbital_levels_from_the_vacuum_eV": {"about": "An empty level within 1.2 eV of the vacuum is left out.", "r²SCAN+rVV10": {"free_adsorbate": {"highest_filled": -11.17, "lowest_empty": -5.23}}}, "notes_on_the_results": {"doubts": ["It counts as whole, but has 2 W–F bonds stretched by over 18%, and so has gone part of the way to a reaction."]}, "runs_below": "They are those on the slab with its adsorbate, and any that ran out of memory. The references' had like inputs, and are left out with their warnings. The first steps were stopped after six on purpose, which the DFT code can call a failure.", "run_times": ["relaxations with a learned potential, and not DFT (75 atoms): 22 s on one shared H100.", "search for poses with the learned potential PET-MAD-S 1.6.0 and D3 (75 atoms): 662 s on 16 vCPUs (Intel Xeon).", "r²SCAN+rVV10 first steps from several poses in the DFT code, 3 runs (75 atoms): 168 to 1,502 s each on 8 vCPUs (AMD EPYC, Intel Xeon).", "r²SCAN+rVV10 relaxation, 2 runs (75 atoms): 86 to 247 s each on 8 vCPUs (AMD EPYC, Intel Xeon).", "r²SCAN+rVV10 single point (75 atoms): 2,418 s on 16 vCPUs (Intel Xeon).", "r²SCAN+rVV10 single point, 2 runs (75 atoms): 402 to 415 s each on 8 vCPUs (AMD EPYC).", "rev-vdW-DF2 relaxation (75 atoms): 117 s on 8 vCPUs (AMD EPYC).", "rev-vdW-DF2 single point (75 atoms): 112 s on 8 vCPUs (AMD EPYC).", "vdW-DF2 relaxation (75 atoms): 594 s on 8 vCPUs (Intel Xeon).", "vdW-DF2 single point (75 atoms): 99 s on 16 vCPUs (AMD EPYC)."]}